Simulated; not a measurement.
{"formula": "Co2Rh4GaAl", "space_group": "P4/mmm", "property": "band gap", "method": {"name": "HSE06, without phonons or spin–orbit coupling", "program": "dft", "known_error": "In our tests HSE06 closed several narrow gaps, of up to 0.3 eV, and an optical one of 0.75 eV. A zero can also be false where the real crystal has a lower symmetry."}, "notes": ["The remaining notes are on the crystal's structure and ground state.", "r²SCAN puts the magnetic metals Cr, Fe and Co too low in energy beside many of their compounds, so one that has been made can seem unstable, most of all where that element is among its competing phases.", "r²SCAN can give a metal moments that are too large, or that the real one lacks, and can choose the wrong order."], "values": {"band_gap_eV": 0.0}, "structure": {"cell": {"a": 4.212, "c": 5.904}, "sites": [["Co", "1a", 0, 0, 0], ["Co", "1d", 0.5, 0.5, 0.5], ["Rh", "4i", 0, 0.5, 0.2475], ["Ga", "1b", 0, 0, 0.5], ["Al", "1c", 0.5, 0.5, 0]], "relaxed_in": "r²SCAN", "starting_structure": "a calculated one from the Open Quantum Materials Database"}, "ground_state": {"method": "r²SCAN", "program": "dft", "energy_above_hull_meV_per_atom": 20, "band_gap_eV": 0.0, "magnetic_order": "ferromagnetic"}, "notes_on_the_results": {"notes": ["Neither spin has a gap at the Fermi level in HSE06."]}, "run_times": {"this_property": ["HSE06 single point with band energies (8 atoms, 245 k-points, bands at 14 k-points, spin-polarised): 67 s on 16 vCPUs (AMD EPYC).", "HSE06 single point (8 atoms, 245 k-points, spin-polarised): 54 s on 16 vCPUs (AMD EPYC).", "Together these used 32 vCPU-minutes."]}}